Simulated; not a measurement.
{"formula": "Sc6In2N", "space_group": "Fm-3m", "property": "magnetic moments under pressure", "method": {"name": "r²SCAN, from cells of slightly less and more volume with the shape and atoms relaxed, at 0 K", "program": "dft", "known_error": "In our tests of r²SCAN on three strongly magnetic metals, the net moment's fall with pressure was within 12% of the measured one in two of them, but three times too small in YFe₂, and in 29 crystals whose d ln m/d ln V was 1 or more, another meta-GGA found no magnetic order in half, and typically differed by a factor of two in the rest."}, "caution": "The crystal's structure or ground state is in some doubt; see the notes after the results.", "structure": {"cell": {"a": 9.006}, "sites": [["Sc", "24e", 0.2448, 0, 0], ["In", "8c", 0.25, 0.25, 0.25], ["N", "4a", 0, 0, 0]], "relaxed_in": "r²SCAN", "starting_structure": "a calculated one from the Alexandria database"}, "values": {"log_moment_slope_with_log_volume": 1.2, "hydrostatic_bulk_modulus_GPa": 80.8}, "ground_state": {"method": "r²SCAN", "program": "dft", "energy_above_hull_meV_per_atom": 44, "magnetic_order": "ferromagnetic", "kind_of_order_is_decided_in_this_method": false}, "notes_on_the_results": {"notes": ["With 2% less and more volume (steps of 0.02 in ln V), and the shape and atoms relaxed, in the same magnetic order, the pressure changes by +1.68 and −1.55 GPa, which is a bulk modulus of 80.8 GPa.", "The integral of the spin density's size, which is 0.27 μB per atom, changes by −2.49% when squeezed and by +2.33% when stretched, so d ln m/d ln V is 1.20. The net moment changes by −0.046 and +0.042 μB per formula unit.", "The remaining notes are on the crystal's structure and ground state.", "The magnetic order is undecided, since the lowest states are too close to rank with confidence. DFT often gives a metal weak moments that the real one lacks, so this one's may not be real."]}, "run_times": {"this_property": ["r²SCAN relaxation in a fixed cell, 3 runs (9 atoms, 8×8×8 k-mesh, spin-polarised): from 13 s (1 step) to 17 s (3 steps) on 16 vCPUs (AMD EPYC), summing to 45 s."]}}